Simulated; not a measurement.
{"formula": "C28H18Br4CuF2N2O2", "space_group": "C2", "property": "Bader charges", "method": {"name": "r²SCAN+rVV10, with Bader's analysis of the density", "program": "our DFT code", "known_error": "In our tests on over 100 crystals, our DFT code's and VASP's mean charges of an element differed by 0.01 e in the median, and by about 0.3 e at most, in perchlorates, where our DFT code's match a calculation with all the electrons."}, "notes": ["Sites are numbered by element in the order of the structure's list, and are given only where an element's atoms differ by 0.05 e or more.", "A Bader charge is not an oxidation state: in a salt it's usually smaller, and in an alloy it also counts how the atoms share the space.", "Our own script averages the atoms' charges, and gives any maximum of the density on a bond between two like atoms of a non-metal or metalloid to those atoms.", "The remaining notes are on the crystal's structure and ground state.", "Without a U, the gap in r²SCAN+rVV10 of a compound with moments on an open d shell can be several times too narrow.", "r²SCAN+rVV10 can choose the wrong magnetic order, or give one to a crystal that really has none."], "caution": "The crystal's structure or ground state is in some doubt; see the notes after the results.", "values": {"mean_charges_e": {"N": -1.26, "H": 0.07, "Cu": 1.14, "C": 0.15, "O": -1.2, "Br": -0.07, "F": -0.7}, "charges_of_unlike_sites_e": {"H1": 0.1, "H2": 0.05, "H3": 0.05, "H4": 0.07, "H5": 0.08, "H6": 0.08, "H7": 0.09, "H8": 0.08, "H9": 0.06, "C1": 0.35, "C2": 0.03, "C3": -0.09, "C4": -0.03, "C5": 0.69, "C6": -0.01, "C7": -0.12, "C8": 0.0, "C9": 0.0, "C10": 0.01, "C11": 0.45, "C12": -0.01, "C13": 0.82, "C14": -0.02}, "mean_basin_volumes_Å3": {"N": 12.7, "H": 6.5, "Cu": 11.3, "C": 10.1, "O": 13.5, "Br": 33.9, "F": 16.8}}, "structure": {"cell": {"a": 14.7, "b": 9.147, "c": 11.233, "beta": 122.2}, "sites": [["N", "4c", 0.0324, -0.0055, 0.8616], ["H", "4c", -0.0033, 0.5947, 0.6436], ["H", "4c", 0.019, 0.9262, 0.3431], ["H", "4c", 0.0442, 0.7455, 0.1186], ["H", "4c", 0.0862, 0.0795, 0.3303], ["H", "4c", 0.0854, 0.3333, 0.4784], ["H", "4c", 0.139, 0.9028, 0.819], ["H", "4c", 0.1816, 0.3557, 0.0299], ["H", "4c", 0.1964, 0.5999, 0.1449], ["H", "4c", 0.2369, 0.4842, 0.5071], ["Cu", "2a", 0, 0.066, 0], ["C", "4c", 0.0534, 0.9719, 0.2851], ["C", "4c", 0.0739, 0.5626, 0.7338], ["C", "4c", 0.0805, 0.4643, 0.8335], ["C", "4c", 0.1253, 0.7669, 0.2062], ["C", "4c", 0.1284, 0.9569, 0.8976], ["C", "4c", 0.1434, 0.877, 0.3021], ["C", "4c", 0.1678, 0.6166, 0.7514], ["C", "4c", 0.1669, 0.3167, 0.5665], ["C", "4c", 0.1782, 0.4279, 0.9509], ["C", "4c", 0.2098, 0.6841, 0.2203], ["C", "4c", 0.1877, 0.2121, 0.6667], ["C", "4c", 0.2261, 0.9851, 0.0298], ["C", "4c", 0.2285, 0.0765, 0.1345], ["C", "4c", 0.2477, 0.8994, 0.4166], ["O", "4c", 0.144, 0.1247, 0.1286], ["Br", "4c", 0.0466, 0.3778, 0.1948], ["Br", "4c", 0.1635, 0.7486, 0.6182], ["F", "4c", 0.1042, 0.1347, 0.6532]], "relaxed_in": "r²SCAN+rVV10", "starting_structure": "a measured one from the Crystallography Open Database"}, "ground_state": {"method": "r²SCAN+rVV10", "program": "our DFT code", "energy_above_hull_meV_per_atom": 310, "magnetic_order": "ferromagnetic", "kind_of_order_is_decided_in_this_method": false}, "notes_on_the_results": {"notes": ["The remaining notes are on the crystal's structure and ground state.", "Its volume ends 6% smaller than in the measured structure from which it began. The calculation leaves out thermal and zero-point expansion.", "The magnetic order is undecided, since the lowest states are too close to rank with confidence. The spins lie 8.7 Å or more apart and hardly couple, so they would be paramagnetic at all but the lowest temperatures."]}, "run_times": {"this_property": ["Our DFT code, r²SCAN+rVV10 single point with Bader charges (57 atoms, 64 k-points, spin-polarised): 3.4 min on 16 vCPUs (Intel Xeon)."]}}